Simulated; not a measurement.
{"formula": "KCeCu2F8", "space_group": "I422", "property": "Bader charges", "method": {"name": "r²SCAN+U (U = 1 eV on Ce), with Bader's analysis of the density", "program": "our DFT code", "known_error": "In our tests on over 100 crystals, our DFT code's and VASP's mean charges of an element differed by 0.01 e in the median, and by about 0.3 e at most, in perchlorates, where our DFT code's match a calculation with all the electrons."}, "notes": ["A Bader charge is not an oxidation state: in a salt it's usually smaller, and in an alloy it also counts how the atoms share the space.", "Our own script averages the atoms' charges, and gives any maximum of the density on a bond between two like atoms of a non-metal or metalloid to those atoms.", "The remaining notes are on the crystal's structure and ground state.", "r²SCAN+U can choose the wrong magnetic order, or give one to a crystal that really has none."], "caution": "The crystal's structure or ground state is in some doubt; see the notes after the results.", "structure": {"cell": {"a": 5.736, "c": 10.542}, "sites": [["K", "2a", 0, 0, 0], ["Ce", "2b", 0, 0, 0.5], ["Cu", "4d", 0, 0.5, 0.25], ["F", "16k", 0.1477, 0.3121, 0.6254]], "relaxed_in": "r²SCAN+U (U = 1 eV on Ce)", "starting_structure": "a calculated one, made by putting other elements into a structure from the Materials Project or the Crystallography Open Database and relaxing it with the learned potential PET-OMat"}, "values": {"mean_charges_e": {"K": 0.9, "Ce": 2.45, "Cu": 1.35, "F": -0.76}, "mean_basin_volumes_Å3": {"K": 17.5, "Ce": 16.4, "Cu": 11.3, "F": 14.4}}, "ground_state": {"method": "r²SCAN+U", "program": "our DFT code", "energy_above_hull_meV_per_atom": 24, "magnetic_order": "ferrimagnetic", "kind_of_order_is_decided_in_this_method": false}, "notes_on_the_results": {"notes": ["The remaining notes are on the crystal's structure and ground state.", "The magnetic order is undecided, since the lowest states are too close to rank with confidence.", "An order of the f orbitals shifts atoms by up to 0.02 Å, which is averaged out in the structure that is given.", "The crystal has moments on Cu, which has no U, and in our tests on such compounds so narrow a gap in r²SCAN+U was typically a seventh of HSE06's."]}, "run_times": {"this_property": ["Our DFT code, r²SCAN+U single point with Bader charges (12 atoms, 480 k-points, spin-polarised): 3.3 min on 16 vCPUs (AMD EPYC)."]}}